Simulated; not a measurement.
{"formula": "Ta3Ir4Al", "space_group": "P4/mmm", "property": "orbital make-up of the electronic states", "method": {"name": "r²SCAN, with Löwdin's projections of the states", "program": "our DFT code", "known_error": "In our tests on 61 crystals, our DFT code and VASP agreed within 0.05 eV on a centre and 1 point on a share nine times in ten, but another choice of orbitals often changes a share by 10 to 60% of itself, and typically moves a centre by 0.1 eV, or by 0.3 for an early metal's d and 0.7 for a metal's p."}, "notes": ["Our DFT code projects the states on free atoms' orbitals, made orthogonal by Löwdin's method, and our own script averages over energy, so counts and shares are approximate.", "A shell's centre is the mean energy of the middle 80% of its filled states, over all its element's atoms, and its marks are the means around their 10% and 90% points. Its count includes its share of the bonds, so a formally empty shell has one too.", "Energies are from the Fermi level, and states are counted down to −12 eV, or −17 for Ta 5d and Al 3p. A shell may have gaps between its marks, so its centre is a mean and needn't be a level. Weight in a distant band can pull a mark far out, and the centre too.", "Densities of states are of both spins, and are converged to about 5%, except beside narrow peaks and in dips. Those at the Fermi level are averaged over about 0.1 eV, so beside a steep edge they take in its tail.", "The rest of the states lies in shells that aren't named, such as most elements' outer s, or in no orbital, as between the atoms. Most metals' empty p shells aren't projected on, so their neighbours' counts and shares take in part of that weight.", "These states are calculated without spin–orbit coupling, which would split Ir 5d and Ta 5d."], "values": {"filled_shells": {"Ta 5d": {"electrons_per_atom": 3.9, "centre_eV": -2.97, "lower_mark_eV": -5.8, "upper_mark_eV": -0.4}, "Ir 5d": {"electrons_per_atom": 8.0, "centre_eV": -3.44, "lower_mark_eV": -5.7, "upper_mark_eV": -1.3}, "Al 3p": {"electrons_per_atom": 2.3, "centre_eV": -4.83, "lower_mark_eV": -8.5, "upper_mark_eV": -1.2}}, "states_at_the_fermi_level_per_eV_per_atom": 0.57, "mean_states_per_eV_per_atom_in_ranges_from_the_fermi_level": {"−1.5 to 0 eV": 0.71, "−0.3 to 0 eV": 0.61, "0 to 0.3 eV": 0.51, "0 to 1.5 eV": 0.39}, "shares_at_the_fermi_level_percent": {"Ta 5d": 60, "Ir 5d": 28, "Al 3p": 2, "the rest": 10}, "states_at_the_fermi_level_per_eV_per_atom_of_its_element": {"Ta 5d": 0.91, "Ir 5d": 0.32, "Al 3p": 0.1}}, "structure": {"cell": {"a": 2.884, "c": 14.641}, "sites": [["Ta", "1a", 0, 0, 0], ["Ta", "2g", 0, 0, 0.2618], ["Ir", "2h", 0.5, 0.5, 0.1296], ["Ir", "2h", 0.5, 0.5, 0.3915], ["Al", "1b", 0, 0, 0.5]], "relaxed_in": "r²SCAN", "starting_structure": "a calculated one from the Alexandria database"}, "ground_state": {"method": "r²SCAN", "program": "our DFT code", "energy_above_hull_meV_per_atom": 6, "magnetic_order": "none"}, "notes_on_the_results": {"notes": ["Within 1.5 eV of the Fermi level the density of states, per eV and atom and averaged over about 0.1 eV, is highest (0.78) at −0.75 eV. Within 1.5 eV of the Fermi level it is lowest (0.28) at +1.10 eV."]}, "run_times": {"this_property": ["Our DFT code, r²SCAN single point with density of states (8 atoms, 432 k-points, 2,645-point k-mesh for the density of states): 9 s on 16 vCPUs (AMD EPYC)."]}}